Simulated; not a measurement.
{"material": "Pm-3n Nb₃Au(100) on Pm-3n W(100)", "family": "joints between two conductors", "design": {"substrate": "W Pm-3n", "film": "Nb3Au", "fit": 1}, "method": "One abrupt interface between two stoichiometric slabs in vacuum, at 0 K, with the film strained to the substrate. Indices are on the axes of each space group's standard setting. Each crystal was relaxed beforehand in r²SCAN+rVV10 in VASP. The learned potential PET-MAD ranked its faces and endings, and with D3 chose the arrangement, and but for magnetic metals and some other magnets set the film's thinning and inner displacements and each slab's far face, which DFT holds as they are. r²SCAN+rVV10 in our DFT code (PAW, 480 eV, dipole correction) relaxed up to 6 Å on each side of the interface, and the same atoms of each slab alone, for up to three pairs of endings. The values are those of the pair with the highest work of separation less the cost of its two cuts, which is the potential's less what the bare slabs gain in DFT.", "check_against_measurements": {"summary": "The works were compared with published values for 30 pairs. The 6 pairs of solid elements, whose values rest on estimated surface energies, were 0.27 J/m² off (root mean square), but the 24 of a metal on a carbide, nitride or boride, mostly measured as liquid drops and then raised by 28% (the median by which the solid metals' calculated surface energies exceed their liquids' measured surface tensions), were 1.3 J/m² too high on average, and their differences hardly beat predicting none (1.15 against 1.26 J/m²). The work functions of 41 faces, nearly all of elements, were 0.31 eV off, and 0.11 eV too low on average. Works between other compounds, and the distance, are unchecked. About a fifth of the library was added after this comparison: most of its magnets, ordered alloys and semimetals, every crystal of over 24 atoms, and those with Pr, Nd or a noble gas.", "properties": {"work of separation": {"bar": "missed, with an error in a change of 1.18 J/m², against a bar of 0.45 and 1.44 for predicting no change", "least_change_taken_as_resolved": "1.45 J/m²"}, "contact potential": {"bar": "missed, with an error in a change of 0.41 eV, against a bar of 0.30 and 0.82 for predicting no change", "least_change_taken_as_resolved": "0.45 eV"}}}, "warnings": ["Nothing tests how far the two crystals would react in time, or whether this interface could be grown. Other faces, endings or oxygen contents can give very different values."], "substrate": {"formula": "W", "space_group": "Pm-3n", "lattice_lengths_A": [5.037, 5.037, 5.037], "face": "(100)", "cells_in_the_ending": 1, "outer_planes_before_relaxing": "W₃, W at 1.3 Å, W₃ at 2.5 Å", "bare_work_function_eV": 5.13}, "film": {"formula": "Nb3Au", "space_group": "Pm-3n", "lattice_lengths_A": [5.203, 5.203, 5.203], "face": "(100)", "cells_in_the_ending": 1, "outer_planes_before_relaxing": "Nb, Nb₂Au at 1.3 Å, Nb at 2.6 Å", "on_the_relaxed_bare_face": "each element's outermost atom lies at a depth of 0.0 Å for Nb and 1.0 Å for Au", "note": "The lattice lengths are the unstrained crystal's, and the bare levels the strained film's.", "bare_work_function_eV": 3.7}, "fit": "1 cell of Nb₃Au(100) on 1 of W(100), with [010] along [010], in 25.4 Å² and 40 atoms; the film is strained by −3.2% and −3.2% in the plane and +2.3% along its normal", "values": {"work_of_separation_J_per_m2": 6.65, "shortest_distance_across_A": 2.54, "contact_potential_eV": -1.43}, "standard_errors": {}, "definitions": {"work_of_separation_J_per_m2": "The energy to part the interface into two relaxed slabs, with the film still strained.", "shortest_distance_across_A": "The shortest distance between an atom of the substrate and one of the film.", "contact_potential_eV": "The film's work function less the substrate's, on the bare faces that join."}, "search": ["the learned potential PET-MAD, with D3's dispersion, relaxed 64 placings of 4 pairs of endings, and has a work of separation of 6.83 J/m² for this one", "W ends, before relaxing and in one cell of its face, in W₃, W at 1.3 Å, W₃ at 2.5 Å", "Nb₃Au ends, before relaxing and in one cell of its face, in Nb, Nb₂Au at 1.3 Å, Nb at 2.6 Å"], "other_endings": ["in the same DFT with W ending in W, W₃ at 1.3 Å, W at 2.5 Å and Nb₃Au ending in Nb₂Au, Nb at 1.3 Å, Nb₂Au at 2.6 Å, which ranks 0.28 J/m² behind: contact potential +0.25 eV and work of separation 6.31 J/m², with a bare work function of 4.40 eV for W, a bare work function of 4.65 eV for Nb₃Au and Nb–W nearest across (its joined cell's furthest atom, of Au, moved 0.10 Å)", "in the same DFT with Nb₃Au ending in Nb₂Au, Nb at 1.3 Å, Nb₂Au at 2.6 Å, which ranks 0.97 J/m² behind: contact potential −0.48 eV and work of separation 5.63 J/m², with a bare work function of 4.65 eV for Nb₃Au and Au–W nearest across (its joined cell's furthest atom, of W, moved 0.28 Å)"], "bonding": "shortest distance across 2.54 Å (Nb–W, the film's atom first); contacts within 1.17 times their covalent radii and 0.7 Å of both atoms' shortest: Nb–W 51.2 per nm² at 2.54–3.16 Å, Au–W 7.9 per nm² at 2.91 Å", "structure": {"cell_A": [[5.037, 0.0, 0.0], [0.0, 5.037, 0.0], [0.0, 0.0, 38.4]], "symbols": "W W W W W W W W W W W W W W W W W W W W Nb Nb Au Nb Nb Nb Au Nb Nb Nb Au Nb Nb Nb Au Nb Nb Nb Au Nb", "substrate_atoms": 20, "positions_from_the_learned_potential_A": [[5.03, 2.52, 7.0], [0.0, 5.04, 7.96], [2.52, 1.25, 8.2], [2.52, 3.79, 8.2], [5.04, 2.52, 9.38], [2.52, 2.52, 10.65], [1.25, 5.04, 10.63], [3.79, 5.04, 10.63], [0.0, 2.52, 11.91], [0.0, 0.0, 13.15], [2.52, 1.26, 13.15], [2.52, 3.78, 13.15], [5.04, 2.51, 14.41], [2.52, 2.52, 15.68], [1.26, 5.04, 15.67], [3.78, 5.03, 15.67], [5.03, 2.52, 16.94], [5.03, 5.03, 18.2], [2.51, 1.25, 18.17], [2.51, 3.77, 18.17], [3.82, 0.0, 31.24], [1.18, 0.01, 31.24], [2.5, 2.53, 31.4], [5.02, 2.52, 30.17], [2.5, 1.27, 28.76], [2.5, 3.77, 28.76], [5.02, 0.0, 28.67], [5.02, 2.52, 27.45], [3.78, 5.03, 26.1], [1.23, 5.04, 26.1], [2.5, 2.52, 26.1], [5.02, 2.51, 24.82], [2.51, 1.27, 23.47], [2.51, 3.76, 23.44], [5.03, 5.03, 23.45], [5.03, 2.5, 22.17], [3.79, 5.03, 20.76], [1.24, 5.03, 20.76], [2.52, 2.51, 20.8], [5.03, 2.51, 19.49]], "relaxed_positions_A": [[5.03, 2.52, 7.0], [0.0, 5.04, 7.96], [2.52, 1.25, 8.2], [2.52, 3.79, 8.2], [5.04, 2.52, 9.38], [2.52, 2.52, 10.65], [1.25, 5.04, 10.63], [3.79, 5.04, 10.63], [0.0, 2.52, 11.91], [0.0, 0.0, 13.15], [2.52, 1.26, 13.15], [2.52, 3.78, 13.15], [5.04, 2.52, 14.44], [2.52, 2.52, 15.68], [1.26, 5.04, 15.68], [3.78, 5.03, 15.68], [5.04, 2.52, 16.95], [5.03, 5.03, 18.22], [2.52, 1.26, 18.17], [2.52, 3.78, 18.17], [3.83, 0.01, 31.26], [1.19, 0.02, 31.26], [2.51, 2.54, 31.42], [5.03, 2.54, 30.18], [2.51, 1.28, 28.78], [2.51, 3.78, 28.78], [5.03, 0.02, 28.69], [5.03, 2.53, 27.47], [3.79, 5.05, 26.11], [1.24, 5.05, 26.11], [2.51, 2.53, 26.12], [5.03, 2.53, 24.83], [2.52, 1.28, 23.46], [2.51, 3.76, 23.44], [5.03, 5.04, 23.47], [5.03, 2.52, 22.16], [3.8, 5.03, 20.77], [1.23, 5.03, 20.77], [2.52, 2.51, 20.8], [5.03, 2.52, 19.49]], "largest_force_eV_per_A": 0.027}, "run_times": ["structure search with the learned potential PET-MAD and D3 (40 atoms): 113 s on 16 vCPUs (Intel Xeon).", "r²SCAN+rVV10 relaxation of a slab in our DFT code, 7 runs (20 to 40 atoms): 30 to 121 s each on 16 vCPUs (AMD EPYC, Intel Xeon).", "r²SCAN+rVV10 single point of a slab in our DFT code, 7 runs (20 to 40 atoms): 15 to 50 s each on 16 vCPUs (AMD EPYC, Intel Xeon)."]}